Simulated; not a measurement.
{"property": "hyperfine couplings of a paramagnetic defect, as ESR and ENDOR would see them", "host": "α-Al₂O₃", "formula": "Al2O3", "defect": "F on a site of O next to N on a site of O", "symbol": "F_O–N_O", "charge": 1, "spin_S": "1/2", "method": "Every coupling is calculated by DFT, and not measured, in the plane-wave PAW program VASP 6.6.1 (a patched build), with the tensors as in Szász, Hornos, Marsman and Gali (Phys. Rev. B 88, 075202). Each is under its method's name: the screened hybrid HSE06; DD-PBE0, an unscreened hybrid with a share of 1/ε∞ = 0.322 of exact exchange (with ε∞ from r²SCAN in our DFT code); the meta-GGA r²SCAN; or the GGA PBEsol. With less exact exchange a trapped carrier tends to spread further. The cell has 190 sites, on r²SCAN's lattice from our DFT code, with the Γ point alone, a cutoff of 400 eV and the PAW files Al_GW, F, N and O. The starting structure and the spin came from an earlier search over sites, shapes and spins, in r²SCAN and HSE06 in our DFT code. HSE06 relaxed it at that spin, aiming at forces under 0.05 eV/Å. Each method was then made self-consistent at that one structure and spin, from HSE06's orbitals. The contact term includes VASP's perturbative term for the core's polarisation at F, N and O, which VASP finds with a GGA's potential in every method. It leaves out the frozen core's polarisation at Al. The calculation is scalar-relativistic, with no spin–orbit coupling, and so has no g shift and no orbital term. It has no vibrations either. Nuclear spins, moments and abundances are from EasySpin's table, after Stone (IAEA INDC(NDS)-0658 and 0650).", "lab_check": "For nuclei other than transition-metal guests' own, the method passed its check against 73 measured couplings of 45 centres: HSE06's median error in a coupling's size was 7%, with 65 within 30%. DD-PBE0's was 7%, r²SCAN's 10% and PBEsol's 19%. HSE06's median error in 16 measured quadrupole couplings' sizes was 8%, and 58 of 71 centres had the point group of their source's model. Signs weren't checked, and many of the measured values were read from abstracts or from others' tables. Another 8 measured centres have no finished calculation.", "known_error": "In tests in HSE06 on a few centres, the largest coupling of the atom with the most spin changed by up to 7% in a cell twice as large (5 centres, in SiC, AlN, Si₃N₄ and HfO₂), by up to 3% with a higher cutoff and finer grids (9 centres), and by under 1% when relaxed further (10). In the first two of those tests, weaker couplings changed by up to 11% and 6%. All of those were at the Γ point. For five more centres in smaller cells of InGaZnO₄, In₂O₃ and ZnO, three of them at a mean-value point, the higher cutoff and finer grids changed none by over 4%. In narrower gaps the spin reaches further, and the errors are larger: for Se⁺ in Si, in PBEsol, 512 sites on a mesh changed the nearest Si's coupling by about 20%, and a weaker one by over a factor of two. Each PAW file was tested on a few small radicals or free ions, against all-electron X2C in PySCF in the same functional, with the coupling's operator by our own code. Each isotope below has VASP's error in a for the worst test with s-like spin, and for the worst with pure p or d spin, whose a comes from polarisation alone, where there was such a test. Those errors are percentages of the all-electron HSE06 value, and a positive one lies on the side away from zero. With p or d spin, much of r²SCAN's and PBEsol's difference from HSE06 in a is this error in the core's treatment, so b and the atoms' spins compare the functionals more fairly. The field gradients weren't tested in that way. Quadrupole couplings of B, Zn, Ga, Ge and In may be somewhat off. Searching 61 defects again, with three times the random moves, found a lower state at 7 of their 183 stable charges (4%).", "definitions": "Couplings are for H = S·A·I, with the state's whole spin S, and include the sign of the isotope's magnetic moment. The isotropic part a is the contact term. The axial part b is half of the dipolar principal value of largest size, so an axial tensor has a + 2b along its axis and a − b across it. At g = 2, 28.0 MHz splits a line by 1 mT. Vzz is the electric field gradient's principal value of largest size, and η is |Vxx − Vyy|/|Vzz|. In the methods other than HSE06, b and Vzz are from the principal values whose axes lie nearest to HSE06's. An atom's spin is the net spin, in electrons, of all the space that is nearer to it than to any other atom, so a vacancy's is shared among its neighbours. The parts by angular momentum are those within its PAW sphere, which misses much of a diffuse orbital and can take in some of a neighbour's. Places are in Å from the defect's middle. They and the axes are in the Cartesian frame of the primitive cell below. A small v is a vacancy.", "notes": ["The quadrupole coupling of Al may be somewhat too small, through its PAW file."], "structure_in_HSE06": {"in_words": "One F lies on a 4-fold site of O, with 4 Al at 1.89 to 2.25 Å. One N lies on a 4-fold site of O, with 4 Al at 1.88 to 2.10 Å. Those two atoms are 2.66 Å apart.", "atoms_as_element_x_y_z_spin": ["F -0.78 0.04 1.08 0.00", "N 0.78 -0.04 -1.08 0.82", "Al 0.10 1.55 -0.34 0.00", "Al -2.45 0.01 1.96 0.00", "Al 2.46 0.05 -2.02 0.00", "Al 0.05 -1.45 0.09 0.00", "Al 0.08 -1.40 -2.51 0.02", "Al 0.08 1.49 2.44 0.00", "O -1.42 -1.37 -1.13 0.01", "O -1.60 1.29 3.18 0.00", "O -0.68 2.62 1.04 0.00"]}, "spin_on_all_atoms_by_element": {"HSE06": {"Al": 0.03, "F": 0.0, "N": 0.81, "O": 0.15}, "DD-PBE0": {"Al": 0.03, "F": 0.0, "N": 0.83, "O": 0.14}, "r²SCAN": {"Al": 0.03, "F": 0.0, "N": 0.8, "O": 0.18}, "PBEsol": {"Al": 0.04, "F": 0.0, "N": 0.74, "O": 0.23}}, "isotopes": {"¹⁴N": {"I": "1", "γ/2π_MHz/T": 3.078, "Q_barn": 0.02044, "natural_abundance_percent": 99.632, "tests_on_radicals": {"with s-like spin": {"all_electron_a_in_HSE06_MHz": 127, "VASP's_error_percent": {"HSE06": 2, "r²SCAN": 13, "PBEsol": 5}}, "with pure p spin": {"all_electron_a_in_HSE06_MHz": 26.2, "VASP's_error_percent": {"HSE06": 6, "r²SCAN": 67, "PBEsol": 22}}, "VASP's_error_in_b_in_HSE06_percent": 3}}, "¹⁹F": {"I": "1/2", "γ/2π_MHz/T": 40.078, "natural_abundance_percent": 100.0, "tests_on_radicals": {"with s-like spin": {"all_electron_a_in_HSE06_MHz": 999, "VASP's_error_percent": {"HSE06": -1, "r²SCAN": 7, "PBEsol": 0}}, "with pure p spin": {"all_electron_a_in_HSE06_MHz": 153, "VASP's_error_percent": {"HSE06": 32, "r²SCAN": 205, "PBEsol": 59}}, "VASP's_error_in_b_in_HSE06_percent": 1}}, "²⁷Al": {"I": "5/2", "γ/2π_MHz/T": 11.103, "Q_barn": 0.1466, "natural_abundance_percent": 100.0, "tests_on_radicals": {"with s-like spin": {"all_electron_a_in_HSE06_MHz": 640, "VASP's_error_percent": {"HSE06": -1, "r²SCAN": -5, "PBEsol": 0}}, "with pure p spin": {"all_electron_a_in_HSE06_MHz": -118, "VASP's_error_percent": {"HSE06": 4, "r²SCAN": 11, "PBEsol": -4}}, "VASP's_error_in_b_in_HSE06_percent": 0}}, "¹⁷O": {"I": "5/2", "γ/2π_MHz/T": -5.774, "Q_barn": -0.0256, "natural_abundance_percent": 0.038, "tests_on_radicals": {"with s-like spin": {"all_electron_a_in_HSE06_MHz": -275, "VASP's_error_percent": {"HSE06": 3, "r²SCAN": 15, "PBEsol": 6}}, "with pure p spin": {"all_electron_a_in_HSE06_MHz": -58.8, "VASP's_error_percent": {"HSE06": 5, "r²SCAN": 69, "PBEsol": 19}}, "VASP's_error_in_b_in_HSE06_percent": 2}}}, "about_the_shells": "No symmetry was imposed on the runs. The approximate point group has those of the crystal's operations that keep the nearby atoms within 0.07 Å (0.2 Å in a flexible network, if its bonds match), and the main spins and their couplings within 15%, in HSE06 or on a mesh if one was run. Spins and tensors are averaged over it, since the supercell and its k-point often have less symmetry than the defect. Where they split like nuclei by more than that, the group found is too low. A shell is the nuclei of one element that lie about as far from the defect's middle and whose principal values match within about 5% of the largest, by symmetry or by chance. Its values are their mean, and its place, neighbours and axis are those of one of them. Only the defect's own atoms, those with the most spin and the most strongly coupled are given, and none that lies nearly as close to the defect's image in the next cell. The values are for one frozen structure, whose spin can be gathered on fewer atoms than ESR finds. A real centre that hops or tunnels between like distortions shows their average, and one on another of the host's sites may differ.", "approximate_point_group": "C1", "shells": [{"nucleus": "¹⁴N", "count": 1, "role": "the defect's own and the one with the most spin in HSE06", "place_Å": "0.78 -0.04 -1.08", "neighbours": "4 Al at 1.88 to 2.10 Å", "spin_on_each_atom": {"HSE06": 0.815, "DD-PBE0": 0.828, "r²SCAN": 0.8, "PBEsol": 0.737}, "spin_in_its_sphere_in_HSE06": {"s": 0.018, "p": 0.526}, "isotropic_a_MHz": {"HSE06": 20.1, "DD-PBE0": 21.3, "r²SCAN": 44.4, "PBEsol": 16.5}, "core's_part_of_a_in_HSE06_MHz": -37.5, "axial_b_MHz": {"HSE06": 38.4, "DD-PBE0": 38.8, "r²SCAN": 38.3, "PBEsol": 34.6}, "principal_values_in_HSE06_MHz": [96.9, -18.3, -18.2], "axis_of_b_in_HSE06": "0.67 -0.18 0.72", "quadrupole_coupling_eQVzz/h_MHz": {"HSE06": 6.0, "DD-PBE0": 6.08, "r²SCAN": 5.89, "PBEsol": 5.43}, "η_in_HSE06": 0.11}, {"nucleus": "¹⁹F", "count": 1, "role": "the defect's own", "place_Å": "-0.78 0.04 1.08", "from_the_nearest_atom_with_the_most_spin_Å": 2.66, "neighbours": "3 Al at 1.89 to 2.16 Å", "spin_on_each_atom": {"HSE06": -0.001, "DD-PBE0": -0.001, "r²SCAN": -0.001, "PBEsol": -0.001}, "isotropic_a_MHz": {"HSE06": -12.3, "DD-PBE0": -12.7, "r²SCAN": -14.9, "PBEsol": -13.0}, "core's_part_of_a_in_HSE06_MHz": 0.23, "axial_b_MHz": {"HSE06": 2.9, "DD-PBE0": 2.85, "r²SCAN": 2.61, "PBEsol": 2.78}, "principal_values_in_HSE06_MHz": [-15.3, -15.1, -6.48], "axis_of_b_in_HSE06": "-0.68 0.26 0.69"}, {"nucleus": "²⁷Al", "count": 1, "place_Å": "0.10 1.55 -0.34", "from_the_nearest_atom_with_the_most_spin_Å": 1.88, "neighbours": "4 O at 1.78 to 1.94 Å and 1 N at 1.88 Å", "spin_on_each_atom": {"HSE06": 0.0, "DD-PBE0": 0.0, "r²SCAN": -0.002, "PBEsol": 0.0}, "spin_in_its_sphere_in_HSE06": {"s": -0.003, "p": -0.004, "d": 0.002}, "isotropic_a_MHz": {"HSE06": -28.5, "DD-PBE0": -29.4, "r²SCAN": -30.5, "PBEsol": -26.3}, "axial_b_MHz": {"HSE06": 1.38, "DD-PBE0": 1.39, "r²SCAN": 1.15, "PBEsol": 1.24}, "principal_values_in_HSE06_MHz": [-30.0, -29.8, -25.7], "axis_of_b_in_HSE06": "-0.20 0.69 0.69", "quadrupole_coupling_eQVzz/h_MHz": {"HSE06": 7.85, "DD-PBE0": 7.89, "r²SCAN": 7.62, "PBEsol": 7.71}, "η_in_HSE06": 0.88}, {"nucleus": "¹⁷O", "count": 1, "place_Å": "1.67 -1.43 0.98", "from_the_nearest_atom_with_the_most_spin_Å": 2.64, "neighbours": "4 Al at 1.85 to 2.02 Å", "spin_on_each_atom": {"HSE06": 0.038, "DD-PBE0": 0.036, "r²SCAN": 0.042, "PBEsol": 0.051}, "spin_in_its_sphere_in_HSE06": {"s": 0.002, "p": 0.032}, "isotropic_a_MHz": {"HSE06": -14.0, "DD-PBE0": -14.9, "r²SCAN": -15.7, "PBEsol": -10.4}, "core's_part_of_a_in_HSE06_MHz": 5.18, "axial_b_MHz": {"HSE06": -6.73, "DD-PBE0": -6.37, "r²SCAN": -7.49, "PBEsol": -8.44}, "principal_values_in_HSE06_MHz": [-27.5, -7.34, -7.3], "axis_of_b_in_HSE06": "0.26 -0.60 0.76", "quadrupole_coupling_eQVzz/h_MHz": {"HSE06": 2.49, "DD-PBE0": 2.5, "r²SCAN": 2.37, "PBEsol": 2.32}, "η_in_HSE06": 0.56}, {"nucleus": "¹⁷O", "count": 1, "place_Å": "-0.83 0.03 -3.26", "from_the_nearest_atom_with_the_most_spin_Å": 2.72, "neighbours": "4 Al at 1.85 to 2.03 Å", "spin_on_each_atom": {"HSE06": 0.038, "DD-PBE0": 0.036, "r²SCAN": 0.042, "PBEsol": 0.051}, "spin_in_its_sphere_in_HSE06": {"s": 0.002, "p": 0.031}, "isotropic_a_MHz": {"HSE06": -13.4, "DD-PBE0": -14.2, "r²SCAN": -15.3, "PBEsol": -10.0}, "core's_part_of_a_in_HSE06_MHz": 5.2, "axial_b_MHz": {"HSE06": -6.72, "DD-PBE0": -6.39, "r²SCAN": -7.47, "PBEsol": -8.44}, "principal_values_in_HSE06_MHz": [-26.8, -6.65, -6.62], "axis_of_b_in_HSE06": "0.62 0.06 0.78", "quadrupole_coupling_eQVzz/h_MHz": {"HSE06": 2.35, "DD-PBE0": 2.35, "r²SCAN": 2.23, "PBEsol": 2.2}, "η_in_HSE06": 0.59}, {"nucleus": "²⁷Al", "count": 1, "place_Å": "2.46 0.05 -2.02", "from_the_nearest_atom_with_the_most_spin_Å": 1.93, "neighbours": "5 O at 1.87 to 1.99 Å and 1 N at 1.93 Å", "spin_on_each_atom": {"HSE06": 0.005, "DD-PBE0": 0.005, "r²SCAN": 0.003, "PBEsol": 0.005}, "spin_in_its_sphere_in_HSE06": {"s": -0.002, "p": -0.001, "d": 0.002}, "isotropic_a_MHz": {"HSE06": -14.5, "DD-PBE0": -15.0, "r²SCAN": -16.4, "PBEsol": -12.9}, "axial_b_MHz": {"HSE06": 2.11, "DD-PBE0": 2.12, "r²SCAN": 1.87, "PBEsol": 1.93}, "principal_values_in_HSE06_MHz": [-16.7, -16.6, -10.3], "axis_of_b_in_HSE06": "-0.69 -0.10 0.72", "quadrupole_coupling_eQVzz/h_MHz": {"HSE06": -3.49, "DD-PBE0": -3.48, "r²SCAN": -3.53, "PBEsol": -3.66}, "η_in_HSE06": 0.7}, {"nucleus": "²⁷Al", "count": 1, "place_Å": "0.08 -1.40 -2.51", "from_the_nearest_atom_with_the_most_spin_Å": 2.1, "neighbours": "5 O at 1.82 to 2.03 Å and 1 N at 2.10 Å", "spin_on_each_atom": {"HSE06": 0.018, "DD-PBE0": 0.018, "r²SCAN": 0.017, "PBEsol": 0.018}, "spin_in_its_sphere_in_HSE06": {"s": 0.001, "p": 0.006, "d": 0.005}, "isotropic_a_MHz": {"HSE06": 7.7, "DD-PBE0": 7.99, "r²SCAN": 6.46, "PBEsol": 9.57}, "axial_b_MHz": {"HSE06": 4.45, "DD-PBE0": 4.51, "r²SCAN": 4.18, "PBEsol": 4.08}, "principal_values_in_HSE06_MHz": [16.6, 3.32, 3.19], "axis_of_b_in_HSE06": "0.31 0.67 0.68", "quadrupole_coupling_eQVzz/h_MHz": {"HSE06": 3.59, "DD-PBE0": 3.64, "r²SCAN": 3.36, "PBEsol": 3.33}, "η_in_HSE06": 0.53}, {"nucleus": "¹⁷O", "count": 1, "place_Å": "1.46 1.41 1.04", "from_the_nearest_atom_with_the_most_spin_Å": 2.65, "neighbours": "4 Al at 1.87 to 1.97 Å", "spin_on_each_atom": {"HSE06": 0.019, "DD-PBE0": 0.017, "r²SCAN": 0.022, "PBEsol": 0.028}, "spin_in_its_sphere_in_HSE06": {"s": 0.001, "p": 0.016}, "isotropic_a_MHz": {"HSE06": -4.92, "DD-PBE0": -5.22, "r²SCAN": -5.65, "PBEsol": -3.38}, "core's_part_of_a_in_HSE06_MHz": 2.64, "axial_b_MHz": {"HSE06": -3.64, "DD-PBE0": -3.41, "r²SCAN": -4.18, "PBEsol": -4.86}, "principal_values_in_HSE06_MHz": [-12.2, -1.29, -1.26], "axis_of_b_in_HSE06": "0.17 0.65 0.74", "quadrupole_coupling_eQVzz/h_MHz": {"HSE06": 2.48, "DD-PBE0": 2.51, "r²SCAN": 2.35, "PBEsol": 2.22}, "η_in_HSE06": 0.47}], "agreement_between_methods": {"about": "Each is against HSE06. The overlap is 1 − Σ|s − s′|/Σ(|s| + |s′|) over all atoms, and is 1 where their spins are the same. The counts and the mean are over the shells above that have a principal value of 5 MHz or more in HSE06, and the mean is of the changes' sizes, in the principal value whose axis lies nearest to that of HSE06's largest.", "DD-PBE0": {"overlap_of_the_atoms'_spins": 0.99, "shells_with_the_same_sign_of_a": "8 of 8", "same_strongest_shell": true, "mean_change_in_the_largest_principal_value_percent": 2}, "r²SCAN": {"overlap_of_the_atoms'_spins": 0.98, "shells_with_the_same_sign_of_a": "8 of 8", "same_strongest_shell": true, "mean_change_in_the_largest_principal_value_percent": 13}, "PBEsol": {"overlap_of_the_atoms'_spins": 0.92, "shells_with_the_same_sign_of_a": "8 of 8", "same_strongest_shell": true, "mean_change_in_the_largest_principal_value_percent": 6}}, "host_crystal": {"space_group": "R-3c", "primitive_cell_Å": ["-4.7596 0.0000 0.0000", "2.3798 -4.1219 0.0000", "-2.3798 1.3740 4.3321"], "supercell_matrix": [[-2, -3, -1], [0, 2, -1], [3, 0, -1]], "nearest_image_Å": 12.7}, "run_times": ["a rough start in PBEsol or PBEsol+U, an HSE06 relaxation, and the couplings in HSE06 and then in the three other methods, in VASP (190 atoms): 3,753 s on 16 vCPUs (AMD EPYC)."]}